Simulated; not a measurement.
{"formula": "HfZr2PdCu2Al3", "space_group": "Amm2", "property": "relaxed structure and formation energy", "method": {"name": "r²SCAN", "program": "dft", "known_error": "On alloys and other crystals with few anions or none in our tests, it missed measured formation enthalpies by 0.05 eV per atom and volumes by 1.5% on average. Its competing phases and elements may have used any of our builds. Put on one zero, their energies agreed within 0.13 meV per atom in nine of ten, but about one magnetic run in fifty ended in another state."}, "notes": ["A learned potential took the relaxation's first steps, and DFT finished it. No distortion of lower symmetry was looked for, except any that an order of spins or orbitals brings, so the crystal may be unstable against one.", "The values with spin–orbit coupling rest on a further run, with no atom moved. All the others leave it out.", "The hull is built from a list of measured and predicted phases of these elements, in the same method. Most of those were relaxed by a learned potential and then loosely by DFT, which in a few left the potential's cell as it was.", "In our tests the cohesive energies of 22 transition metals missed by 0.4 eV per atom on average, and a compound carries its elements' errors in proportion.", "The states at the Fermi level are averaged over about 0.1 eV.", "A label such as Al1 counts that element's sites, in the structure's order.", "Our list of phases has no other structure of this formula, so none was compared."], "structure": {"cell": {"a": 4.048, "b": 11.318, "c": 6.585}, "sites": [["Hf", "2a", 0, 0, 0], ["Zr", "4d", 0, 0.2115, 0.3662], ["Pd", "2a", 0, 0, 0.5827], ["Cu", "4e", 0.5, 0.1648, 0.0761], ["Al", "2b", 0.5, 0, 0.3284], ["Al", "4e", 0.5, 0.1254, 0.7016]], "relaxed_in": "r²SCAN", "before_relaxation": {"source": "a calculated one from the Open Quantum Materials Database", "space_group": "Amm2", "cell": {"a": 4.051, "b": 11.388, "c": 6.631}, "sites": [["Hf", "2a", 0, 0, 0], ["Zr", "4d", 0, 0.211, 0.3672], ["Pd", "2a", 0, 0, 0.5845], ["Cu", "4e", 0.5, 0.1643, 0.0767], ["Al", "2b", 0.5, 0, 0.3283], ["Al", "4e", 0.5, 0.1266, 0.7031]]}}, "values": {"formation_energy_eV_per_atom": -0.601, "energy_above_hull_meV_per_atom": 0, "cohesive_energy_eV_per_atom": 5.09, "band_gap_eV": 0.0, "states_at_fermi_level_per_eV_per_atom": 0.41, "unenhanced_sommerfeld_coefficient_mJ_per_K2_per_mol_of_atoms": 0.97, "density_g_per_cm3": 7.44, "volume_Å3_per_atom": 16.76, "magnetic_order": "none", "formation_energy_with_spin_orbit_eV_per_atom": -0.601, "band_gap_with_spin_orbit_eV": 0.0, "states_at_fermi_level_with_spin_orbit_per_eV_per_atom": 0.41, "dimensions_of_bonding": 3, "is_polar": true, "nearest_neighbours_Å": {"Cu–Al": 2.5, "Pd–Al": 2.59, "Hf–Pd": 2.75, "Zr–Pd": 2.79}, "neighbours": {"Hf": "1 Pd at 2.75 Å, 4 Cu at 2.80 Å, 6 Al (2 at 2.96 and 4 at 3.16 Å) and 4 Zr (2 at 3.38 and 2 at 3.40 Å)", "Zr": "1 Pd at 2.79 Å, 4 Cu (2 at 2.82 and 2 at 2.83 Å), 6 Al (2 at 2.95, 2 at 3.14 and 2 at 3.15 Å), 2 Hf at 3.38 and 3.40 Å and 2 Zr at 3.41 Å", "Pd": "6 Al (4 at 2.59 and 2 at 2.63 Å), 1 Hf at 2.75 Å and 2 Zr at 2.79 Å", "Cu": "3 Al (1 at 2.50 and 2 at 2.51 Å), 2 Hf at 2.80 Å and 4 Zr (2 at 2.82 and 2 at 2.83 Å)", "Al1": "2 Cu at 2.50 Å, 2 Pd at 2.63 Å, 2 Al at 2.84 Å, 2 Hf at 2.96 Å and 4 Zr at 3.14 Å", "Al2": "2 Cu at 2.51 Å, 2 Pd at 2.59 Å, 2 Al at 2.84 Å, 4 Zr (2 at 2.95 and 2 at 3.15 Å) and 2 Hf at 3.16 Å"}, "shortest_distances_of_other_pairs_Å": {"Cu–Cu": 3.73}, "lowest_mixture_of_other_formulas": [{"formula": "Zr3PdCu2Al3", "space_group": "P-62m", "share_of_atoms": 0.667, "formation_energy_eV_per_atom": -0.611, "structure_is_from": "OQMD"}, {"formula": "Hf3PdCu2Al3", "space_group": "P-62m", "share_of_atoms": 0.333, "formation_energy_eV_per_atom": -0.579, "structure_is_from": "our own calculations"}], "energy_above_that_mixture_meV_per_atom": -1}, "notes_on_the_results": {"notes": ["The formation energy is relative to hcp Hf, ω-Zr (lower in r²SCAN than its usual form), fcc Pd (ferromagnetic in r²SCAN, unlike the real metal; the moments lower that metal by about 10 meV per Pd atom), fcc Cu and fcc Al.", "No lower state came from starting with parallel or opposed spins."]}, "run_times": {"relaxation_and_ground_state": ["The learned potential PET-MAD, first guess at the structure, which DFT may not use (9 atoms): 16 s on 4 vCPUs (AMD EPYC).", "r²SCAN single point, 8 runs (9 atoms): from 12 s (224 k-points, light settings) to 29 s (576 k-points) on 4 vCPUs, summing to 2.6 min.", "r²SCAN single point, 5 runs (spin-polarised, light settings): from 14 s (9 atoms, 224 k-points) to 29 s (18 atoms, 162 k-points) on 16 vCPUs (AMD EPYC), summing to 1.7 min.", "r²SCAN relaxation, 2 runs (9 atoms): 15 s (240 k-points, 5 steps) and 23 s (576 k-points, 4 steps) on 16 vCPUs (AMD EPYC).", "r²SCAN single point with band energies (9 atoms, 300 k-points, bands at 247 k-points): 15 s on 16 vCPUs (AMD EPYC).", "r²SCAN single point with density of states (9 atoms, 147 k-points, 1,176-point k-mesh for the density of states): 18 s on 16 vCPUs (AMD EPYC).", "r²SCAN+SOC single point with density of states (9 atoms, 147 k-points, 1,176-point k-mesh for the density of states): 33 s on 16 vCPUs (AMD EPYC).", "Together these used 66 vCPU-minutes."]}}